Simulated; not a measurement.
{"formula": "La3MnGaS7", "space_group": "P6_3", "property": "surface energy and band edges", "of": {"face": "(1 0 -1 1)", "terminations": ["half a plane of S, with S at 0.85 Å beneath it as cut", "half a plane of S, with S at 0.30 Å beneath it as cut"]}, "method": {"name": "r²SCAN on a slab", "program": "dft"}, "notes": ["The cut leaves half of one plane on each side, and a face that ends in a whole plane can have very different values.", "The slab's two sides differ, so its energy and stress are their means, and any pair of numbers is in the order of the terminations.", "The slab is bare and stoichiometric. A learned potential (PET-OMat) chose its cut.", "The remaining notes are on the crystal's structure and ground state.", "r²SCAN can choose the wrong magnetic order, or give one to a crystal that really has none."], "caution": "Some of these results are doubtful; see the notes after them.", "values": {"mean_surface_energy_J_per_m2": null, "ionisation_energy_eV": null, "electron_affinity_eV": null}, "structure": {"cell": {"a": 10.266, "c": 6.068}, "sites": [["La", "6c", 0.1394, 0.3748, 0], ["Mn", "2a", 0, 0, 0.2186], ["Ga", "2b", "1/3", "2/3", 0.5814], ["S", "2b", "1/3", "2/3", 0.2131], ["S", "6c", 0.0883, 0.2334, 0.4602], ["S", "6c", 0.1003, 0.5823, 0.7291]], "relaxed_in": "r²SCAN", "starting_structure": "a measured one from the Crystallography Open Database", "slab": {"atoms": 96, "thickness_A": 20.0, "surface_cell": {"a": 10.27, "b": 11.92, "gamma": 64.5}}}, "ground_state": {"method": "r²SCAN", "program": "dft", "energy_above_hull_meV_per_atom": 0, "magnetic_order": "antiferromagnetic"}, "notes_on_the_results": {"notes": ["Those differ slightly, which adds to the error of any difference between the runs, and can by itself fail a check.", "As cut, the slab has an electric field inside, from a polar cut or from charge that passes between its sides, and it wasn't relaxed. Another termination of this face needn't have one. Such a field tilts a slab's levels, and makes its energy depend on its thickness. So its figures are unreliable, and none is given as a value.", "The cut breaks 12.7 La–S (2.87 to 3.51 Å), 2.7 Mn–S (2.56 to 2.62 Å) and 0.9 Ga–S (2.23 Å) bonds per nm², besides 0.9 Mn–Mn (3.03 Å) contacts, for the two new faces together.", "The remaining notes are on the crystal's structure and ground state.", "Without a U, the gap in r²SCAN of a compound with moments on an open d shell can be several times too narrow."], "on_the_method": {"known_error": "None applies, since it gives no value."}}, "run_times": {"this_property": ["The learned potential PET-OMat, first guess at the structure, which DFT may not use (24 atoms): 9 s on 4 vCPUs (Intel Xeon).", "The learned potential PET-OMat, screening and relaxations of candidate slabs, 6 runs: from 1.9 min (at most 96 atoms, 1 face) to 7.9 min (at most 96 atoms, 12 faces) on 16 vCPUs (AMD EPYC), summing to 21 min.", "r²SCAN single point, 12 runs (spin-polarised): from 27 s (24 atoms, 28 k-points) to 5.4 min (24 atoms, 425 k-points) on 16 vCPUs (AMD EPYC), summing to 23 min.", "r²SCAN single point (120 atoms, 25 k-points, spin-polarised, cell with vacuum): 23 min on 32 vCPUs (Intel Xeon).", "r²SCAN single point, 2 runs (24 atoms, spin-polarised): 37 s (16 k-points) and 97 s (24 k-points) on 4 vCPUs (AMD EPYC).", "r²SCAN relaxation in a fixed cell, 4 runs (6 k-points, spin-polarised, cell with vacuum): from 94 s (48 atoms, 6 steps) to 2.3 min (72 atoms, 6 steps) on 16 vCPUs, summing to 8.2 min.", "r²SCAN single point with band energies, 2 runs (72 atoms, 8 k-points, bands at 17 k-points, spin-polarised, cell with vacuum): 4.3 to 4.5 min each on 16 vCPUs (AMD EPYC).", "r²SCAN single point with band energies (24 atoms, 16 k-points, bands at 1 k-point, spin-polarised): 44 s on 4 vCPUs (AMD EPYC).", "HSE06 single point with band energies (24 atoms, 16 k-points, bands at 2 k-points, spin-polarised): 2.1 min on 16 vCPUs (AMD EPYC).", "HSE06 single point (48 atoms, 4 k-points, spin-polarised, cell with vacuum): 56 min on 16 vCPUs (AMD EPYC).", "HSE06 single point, 2 runs (spin-polarised, cell with vacuum): 3.1 min (48 atoms, 4 k-points) and 3.4 min (72 atoms, 2 k-points) on 16 vCPUs (AMD EPYC).", "r²SCAN relaxation in a fixed cell, 2 runs (3 k-points, spin-polarised, cell with vacuum): 2.0 min (96 atoms, 5 steps) and 2.9 min (72 atoms, 11 steps) on 16 vCPUs (AMD EPYC).", "r²SCAN single point, 7 runs (spin-polarised): from 29 s (24 atoms, 40 k-points) to 4.5 min (24 atoms, 390 k-points) on 16 vCPUs (AMD EPYC), summing to 16 min.", "r²SCAN single point (24 atoms, 20 k-points, spin-polarised): 84 s on 4 vCPUs (Intel Xeon).", "r²SCAN single point, 2 runs (96 atoms, 30 k-points, spin-polarised, cell with vacuum): 8.2 to 8.7 min each on 32 vCPUs (AMD EPYC).", "r²SCAN single point with band energies (96 atoms, 8 k-points, bands at 17 k-points, spin-polarised, cell with vacuum): 9.7 min on 16 vCPUs (AMD EPYC).", "Together these used 63 vCPU-hours.", "These runs were for 7 cuts of its faces together."]}}